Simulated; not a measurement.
{"material": "amorphous Si₆₄N₃₆ at 2.818 g/cm³", "nominal_atomic_percent": {"N": 36.0, "Si": 64.0}, "how_its_cells_were_made": "Learned potentials (NEPs) cooled 6 melts of about 100 atoms (starting temperature 3100 to 3600 K) at 5.4 to 24 K/ps, at the stated density. Of several coolings of each, the amorphous one of lowest energy was annealed by the learned potential PET-MAD. The amorphous ones were 6 from NEP89. VASP, in r²SCAN+rVV10 without spin, then relaxed each glass's atoms at 0 K. Springs hindered gas molecules from forming while it was hot. The density is an input. So fast a quench leaves far more dangling bonds than a real film has, and the composition may really crystallise or unmix.", "cell": "Number 6 of 6. One cell's values scatter about the glass's.", "atoms_in_the_cell": {"N": 36, "Si": 64}, "structure": {"method": "A learned potential's quench, last relaxed in r²SCAN+rVV10 by our DFT code.", "cubic_cell_side_angstrom": 11.069, "positions_angstrom": {"N": [[4.96, 1.88, 2.92], [1.96, 9.74, 5.83], [4.22, 9.24, 7.31], [11.03, 8.85, 9.61], [6.02, 0.33, 0.87], [6.67, 3.17, 0.99], [1.02, 10.27, 3.19], [1.8, 2.79, 0.98], [3.1, 6.42, 1.01], [4.59, 1.0, 7.5], [7.88, 1.53, 2.68], [0.97, 11.06, 0.24], [7.53, 9.09, 0.72], [4.11, 3.93, 0.24], [9.32, 10.18, 2.48], [1.89, 10.38, 8.53], [3.36, 10.9, 1.78], [6.46, 6.88, 1.91], [8.72, 0.6, 0.17], [10.73, 1.43, 2.16], [5.65, 2.43, 9.56], [2.82, 2.28, 9.36], [10.5, 0.5, 8.97], [3.25, 8.12, 9.59], [4.0, 0.05, 4.84], [4.22, 2.87, 5.35], [4.18, 10.87, 9.93], [10.6, 2.49, 10.72], [5.88, 4.53, 3.82], [6.32, 5.26, 10.25], [4.79, 8.86, 0.69], [8.57, 2.57, 8.92], [2.15, 1.63, 3.44], [1.96, 8.56, 1.1], [2.18, 1.44, 6.64], [3.27, 4.15, 2.92]], "Si": [[2.62, 3.43, 10.64], [9.18, 0.71, 1.89], [3.67, 9.53, 5.63], [9.15, 8.77, 1.5], [9.42, 4.16, 8.78], [6.42, 4.43, 7.13], [7.15, 9.9, 8.75], [5.69, 3.7, 10.72], [10.14, 8.75, 6.09], [6.54, 9.35, 3.92], [3.42, 9.69, 8.83], [0.07, 7.87, 8.12], [9.55, 7.1, 3.3], [6.34, 1.72, 1.88], [7.24, 6.08, 0.49], [7.26, 4.15, 4.87], [8.04, 1.91, 4.41], [1.75, 10.16, 1.59], [4.53, 10.59, 0.54], [8.1, 4.13, 1.38], [10.11, 7.88, 10.68], [0.76, 7.04, 3.94], [10.34, 0.53, 7.21], [8.97, 6.34, 8.02], [1.52, 5.23, 9.62], [6.57, 7.72, 5.57], [6.94, 2.51, 8.32], [4.12, 4.01, 6.7], [0.07, 3.85, 4.11], [5.74, 8.36, 7.66], [1.44, 10.96, 6.96], [3.94, 5.04, 1.57], [0.56, 1.65, 0.7], [0.59, 10.46, 9.69], [4.29, 1.39, 9.16], [0.99, 5.38, 5.63], [7.07, 0.04, 5.32], [2.37, 7.02, 8.46], [4.59, 3.36, 3.77], [9.49, 1.49, 9.92], [6.15, 8.56, 1.71], [3.38, 7.94, 0.26], [2.28, 2.81, 7.75], [9.9, 4.07, 11.05], [4.38, 7.35, 4.73], [7.85, 7.9, 10.26], [1.58, 6.96, 1.72], [0.1, 5.95, 0.24], [5.42, 5.98, 2.96], [8.57, 10.21, 6.9], [9.04, 4.81, 3.45], [6.57, 6.22, 8.74], [6.27, 0.54, 7.38], [3.78, 1.33, 6.0], [10.3, 1.89, 5.2], [0.88, 9.23, 4.59], [7.32, 10.7, 10.99], [8.81, 6.86, 5.69], [3.64, 0.74, 3.23], [1.89, 3.17, 2.69], [0.58, 0.86, 3.55], [3.14, 6.06, 6.29], [0.45, 4.3, 7.76], [8.83, 9.33, 3.94]]}}, "density": {"method": "It's an input.", "g_per_cm3": 2.82}, "pressure": {"method": "The static pressure at that density, in r²SCAN+rVV10 by our DFT code.", "known_error": "It was within 1.5 GPa of VASP's in 19 films. It depends on the quench, and isn't a prediction of a deposited film's stress.", "gpa": 1.2}, "thermal_conductivity": {"method": "Calculated by the harmonic theory of Allen and Feldman, in r²SCAN+rVV10 without spin, by our plane-wave PAW DFT code. That relaxed the cell's atoms again at its volume, to 0.003 eV/Å, and found its force constants by perturbation theory, at 500 eV and the k-point (¼, ¼, ¼). They were interpolated to 4×4×4 wavevectors. The long-ranged forces of the Born charges are left out in this cell, and the levels there are smeared by 0.05 eV. A mode's diffusivity sums its couplings to the others by the heat flux, and we gave that sum's delta function a Gaussian's standard deviation of 1.4 meV, which is four spacings of the lower half of the modes. The modes have Bose–Einstein statistics, and the structure is frozen at every temperature. Anharmonicity, the long free paths of sound waves, any electrons' heat and a film's interfaces are left out.", "known_error": "It failed its check, and can read far too low. For 17 films of silicon nitride, silicon and carbon at room temperature, it gave a median 0.7 of the measured value, and 0.4 to 1.0 for eight in ten. It told them apart no better than one constant does. Hydrogenated silicon came out at a third of the measured value, and a bulk diamond-like carbon at under a tenth. Three carbon films read 0.8 to 1.5 at room temperature, and 0.4 to 0.9 at 100 K.", "cautions": ["Some of these results are doubtful; see the notes after them."], "at_300_k_w_per_m_k": 1.02, "along_x_y_and_z_at_300_k_w_per_m_k": [0.983, 1.04, 1.05], "by_temperature_w_per_m_k": {"100 K": 0.474, "150 K": 0.703, "200 K": 0.855, "250 K": 0.955, "300 K": 1.02, "400 K": 1.11, "500 K": 1.15, "600 K": 1.18}, "notes_on_the_results": {"cautions": ["In this cell, halving or doubling the Gaussian changes the value at 100 K by 18%.", "Its response to a field was very uneven, or off by over 10% by the program's estimate, so it was run again without the field."]}}, "run_times": ["r²SCAN+rVV10 relaxation, perturbation theory with a field and Allen–Feldman sums in our DFT code (100 atoms): 813 s on 16 vCPUs (AMD EPYC).", "r²SCAN+rVV10 relaxation, perturbation theory and Allen–Feldman sums in our DFT code (100 atoms): 341 s on 16 vCPUs (AMD EPYC)."]}